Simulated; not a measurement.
{"formula": "Mg2CdTeSe2", "space_group": "Cmc2_1", "property": "Raman spectrum", "method": {"name": "harmonic modes at Γ, from force constants by displacements in r²SCAN+rVV10, and Born charges and Raman tensors by perturbation theory in r²SCAN, with Placzek's formula for a powder's areas at 532 nm and 300 K, off resonance", "program": "The DFT code, with our own scripts for the modes, their symmetries and their areas", "known_error": "In our tests on 40 insulators, half of 110 measured Raman lines were met within 1.4%, and nine in ten within 7%; the line of largest area was the one that is measured strongest in 8 of 10 crystals (whose spectra we took from memory), and no efficiency was set against a measured one."}, "notes": ["Strongest means of largest area. Widths aren't calculated, and a narrow line may stand taller.", "Only a few kinds of bond are examined in naming a mode's motion, so it may also stretch others.", "The values leave out spin–orbit coupling.", "The remaining notes are on the crystal's structure and ground state.", "The gap in r²SCAN+rVV10 is typically 20 to 30% too narrow, by our tests.", "With spin–orbit coupling a gap in r²SCAN+rVV10 is usually too narrow, so it needn't be nearer the real one than the gap without."], "caution": "Some of these results are doubtful; see the notes after them.", "structure": {"cell": {"a": 13.077, "b": 7.498, "c": 7.064}, "sites": [["Mg", "8b", 0.1778, 0.156, 0], ["Cd", "4a", 0, 0.3163, 0.4743], ["Te", "4a", 0, 0.3206, 0.8734], ["Se", "8b", 0.1733, 0.1613, 0.3641]], "relaxed_in": "r²SCAN+rVV10", "starting_structure": "a calculated one from the Alexandria database"}, "values": {"lines_allowed_by_symmetry": 33, "strongest_line_cm-1": 124, "strongest_line_percent_of_area": 31, "strongest_line_efficiency_1e-9_per_cm_per_sr": 150, "total_efficiency_1e-9_per_cm_per_sr": 480, "lines": [{"frequency_cm-1": 40, "symmetry": "A1", "area_percent_of_strongest": null, "kinetic_energy_and_motion": "Cd 40%, Te 32%, Se 21%"}, {"frequency_cm-1": 40, "symmetry": "A2", "area_percent_of_strongest": null, "kinetic_energy_and_motion": "Cd 38%, Se 33%, Te 22%"}, {"frequency_cm-1": 57, "symmetry": "B2", "area_percent_of_strongest": 3, "kinetic_energy_and_motion": "Cd 57%, Te 33%"}, {"frequency_cm-1": 64, "symmetry": "A1", "area_percent_of_strongest": 32, "kinetic_energy_and_motion": "Se 44%, Cd 30%"}, {"frequency_cm-1": 72, "symmetry": "A2", "area_percent_of_strongest": 41, "kinetic_energy_and_motion": "Te 48%, Cd 22%, Se 18%"}, {"frequency_cm-1": 73, "symmetry": "B2", "area_percent_of_strongest": 16, "kinetic_energy_and_motion": "Se 48%, Cd 23%"}, {"frequency_cm-1": 76, "symmetry": "B1", "area_percent_of_strongest": 8, "kinetic_energy_and_motion": "Te 37%, Cd 35%, Se 16%"}, {"frequency_cm-1": 88, "symmetry": "A1", "area_percent_of_strongest": 38, "kinetic_energy_and_motion": "Se 58%, Cd 21%, Mg 19%"}, {"frequency_cm-1": 91, "symmetry": "A2", "area_percent_of_strongest": "<1", "kinetic_energy_and_motion": "Se 71%, Mg 23%"}, {"frequency_cm-1": 97, "symmetry": "B1", "area_percent_of_strongest": "<1", "kinetic_energy_and_motion": "Se 72%, Mg 23%"}, {"frequency_cm-1": 124, "symmetry": "A1", "area_percent_of_strongest": 100, "kinetic_energy_and_motion": "Te 59%, Cd 25%"}, {"frequency_cm-1": 131, "symmetry": "B2", "area_percent_of_strongest": "<1", "kinetic_energy_and_motion": "Te 46%, Se 33%, Cd 17%"}, {"frequency_cm-1": 139, "symmetry": "B2", "area_percent_of_strongest": 3, "kinetic_energy_and_motion": "Cd 45%, Te 45%"}, {"frequency_cm-1": 140, "symmetry": "B1", "area_percent_of_strongest": "<1", "kinetic_energy_and_motion": "Se 68%, Te 20%"}, {"frequency_cm-1": 143, "symmetry": "A2", "area_percent_of_strongest": "<1", "kinetic_energy_and_motion": "Se 79%"}, {"frequency_cm-1": 145, "symmetry": "A1", "area_percent_of_strongest": 11, "kinetic_energy_and_motion": "Te 59%, Cd 37%"}, {"frequency_cm-1": 159, "symmetry": "B2", "area_percent_of_strongest": "<1", "kinetic_energy_and_motion": "Se 61%, Cd 29%; stretches Cd–Se"}, {"frequency_cm-1": 161, "symmetry": "B2", "area_percent_of_strongest": "<1", "kinetic_energy_and_motion": "Se 71%, Te 22%"}, {"frequency_cm-1": 166, "symmetry": "A1", "area_percent_of_strongest": 9, "kinetic_energy_and_motion": "Se 75%, Cd 22%; stretches Cd–Se"}, {"frequency_cm-1": 169, "symmetry": "A2", "area_percent_of_strongest": "<1", "kinetic_energy_and_motion": "Se 61%, Cd 36%; stretches Cd–Se"}, {"frequency_cm-1": 174, "symmetry": "B1", "area_percent_of_strongest": "<1", "kinetic_energy_and_motion": "Se 68%, Cd 30%; stretches Cd–Se"}, {"frequency_cm-1": 247, "symmetry": "A1", "area_percent_of_strongest": 34, "kinetic_energy_and_motion": "Mg 94%"}, {"frequency_cm-1": 248, "symmetry": "B1", "area_percent_of_strongest": 7, "kinetic_energy_and_motion": "Mg 81%"}, {"frequency_cm-1": 250, "symmetry": "A2", "area_percent_of_strongest": "<1", "kinetic_energy_and_motion": "Mg 83%"}, {"frequency_cm-1": 252, "symmetry": "B2", "area_percent_of_strongest": 3, "kinetic_energy_and_motion": "Mg 88%"}, {"frequency_cm-1": 275, "symmetry": "A2", "area_percent_of_strongest": 3, "kinetic_energy_and_motion": "Mg 76%, Se 24%; stretches Mg–Se"}, {"frequency_cm-1": 275, "symmetry": "A1", "area_percent_of_strongest": 3, "kinetic_energy_and_motion": "Mg 76%, Se 24%; stretches Mg–Se"}, {"frequency_cm-1": 276, "symmetry": "B1", "area_percent_of_strongest": "<1", "kinetic_energy_and_motion": "Mg 76%, Se 24%; stretches Mg–Se"}, {"frequency_cm-1": 277, "symmetry": "A1", "area_percent_of_strongest": 3, "kinetic_energy_and_motion": "Mg 76%, Se 24%; stretches Mg–Se"}, {"frequency_cm-1": 282, "symmetry": "B2", "area_percent_of_strongest": 4, "kinetic_energy_and_motion": "Mg 77%, Se 23%; stretches Mg–Se"}, {"frequency_cm-1": 285, "symmetry": "B1", "area_percent_of_strongest": 1, "kinetic_energy_and_motion": "Mg 91%; stretches Mg–Se"}, {"frequency_cm-1": 286, "symmetry": "A2", "area_percent_of_strongest": "<1", "kinetic_energy_and_motion": "Mg 91%; stretches Mg–Se"}, {"frequency_cm-1": 295, "symmetry": "B2", "area_percent_of_strongest": "<1", "kinetic_energy_and_motion": "Mg 94%; stretches Mg–Se"}], "optical_modes_by_where_symmetry_allows_them": {"Raman": "8A2", "Raman and infrared": "9A1 + 7B1 + 9B2"}, "mean_electronic_permittivity": 5.16}, "ground_state": {"method": "r²SCAN+rVV10", "program": "dft", "energy_above_hull_meV_per_atom": 57, "magnetic_order": "none"}, "notes_on_the_results": {"notes": ["Its lines under 50 cm⁻¹ aren't counted among the strongest, in the shares or in the efficiencies. They lie close to the laser's own line, and their areas go nearly as the inverse square of an unsure frequency. As calculated, and in percent of the strongest line above 50 cm⁻¹, those areas are 18 at 40 and under 1 at 40 cm⁻¹.", "In the vibration at 124 cm⁻¹, with the largest move of an atom taken as 0.1 Å, the first-order changes of length include +0.02 Å for Mg–Se (2.57 Å long), +0.03 Å for Mg–Te (2.78 Å long) and −0.12 to −0.08 Å for Cd–Te (2.81 to 2.82 Å long).", "With a least direct gap of only 2.45 eV in r²SCAN+rVV10, the Raman strengths are rough, and in our test a gap of 1.2 eV gave ZnO the wrong strongest line. They grow fast as a gap narrows, so any error in the gap shows in them, and a laser of 2.33 eV that is near the real gap, or above it, gives other strengths, by resonance.", "Polar modes are given at their transverse frequencies, with only the Raman area that is scattered within about 15 cm⁻¹ of those. Their longitudinal and oblique waves scatter at other frequencies, up to 318 cm⁻¹, and are left out of the lines, the total and the shares.", "A separate calculation of its harmonic spectrum, by frozen waves, found no imaginary mode at its own wavevectors."]}, "run_times": {"this_property": ["r²SCAN+rVV10 finite-difference Γ-point phonons with their ground state (12 atoms, 48 k-points): 6.8 min on 4 vCPUs (Intel Xeon Platinum 8488C).", "r²SCAN DFPT permittivity and Born charges with their ground state (12 atoms, 48 k-points, further k-points of its own for the field's response): 2.1 min on 4 vCPUs (Intel Xeon 6975P-C).", "r²SCAN DFPT Raman tensors and χ⁽²⁾ with their ground state (12 atoms, 36 k-points, 150-point k-mesh for the density and further k-points of its own for the field's response): 4.3 min on 16 vCPUs (AMD EPYC).", "Together these used 1.7 vCPU-hours."]}}